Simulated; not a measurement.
{"formula": "YZnSi", "space_group": "P6_3/mmc", "property": "electric field gradients and quadrupole couplings", "method": {"name": "r²SCAN", "program": "dft", "known_error": "In our tests on 74 crystals, 83 quadrupole couplings of various elements lay typically 10% from the measured ones, and within 25% four times in five, though small ones can be far off."}, "notes": ["The gradients are for atoms at rest. Vzz is the tensor's principal value of largest size. A coupling is the size of eQVzz/h, for the isotope's tabulated quadrupole moment Q (Stone, IAEA, INDC(NDS)-0833, 2021)."], "caution": "Some of these results are doubtful; see the notes after them.", "values": {"sites": {"Y": {"Vzz_1e21_V_per_m2": 0.94, "asymmetry": 0.0}, "Zn": {"Vzz_1e21_V_per_m2": 2.49, "asymmetry": 0.0, "Vzz_axis": "along c", "isotope": "67Zn", "quadrupole_coupling_size_MHz": 7.36, "highest_NQR_line_MHz": 2.21}, "Si": {"Vzz_1e21_V_per_m2": 0.09, "asymmetry": 0.0}}}, "structure": {"cell": {"a": 4.08, "c": 8.131}, "sites": [["Y", "2a", 0, 0, 0], ["Zn", "2c", "1/3", "2/3", 0.25], ["Si", "2d", "1/3", "2/3", 0.75]], "relaxed_in": "r²SCAN", "starting_structure": "a calculated one from the Alexandria database"}, "ground_state": {"method": "r²SCAN", "program": "dft", "energy_above_hull_meV_per_atom": 8, "magnetic_order": "none"}, "notes_on_the_results": {"notes": ["At Y and Si, a coarser mesh of k-points may change the gradient by up to a quarter, or by 0.04 × 10²¹ V/m² where it is small.", "The remaining notes are on the crystal's structure and ground state.", "The crystal lies 8 meV per atom above another structure of this formula, one built by analogy with a form of YZnGe, in space group P6_3/mmc too but with its atoms arranged differently."]}, "run_times": {"this_property": ["r²SCAN single point with electric field gradients, 2 runs (6 atoms): 11 s (2,048 k-points) and 41 s (4,000 k-points) on 4 vCPUs (Intel Xeon)."]}}